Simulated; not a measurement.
{"formula": "CaHfZn2", "space_group": "P4/mmm", "property": "orbital make-up of the electronic states", "method": {"name": "r²SCAN, with Löwdin's projections of the states", "program": "our DFT code", "known_error": "In our tests on 61 crystals, our DFT code and VASP agreed within 0.05 eV on a centre and 1 point on a share nine times in ten, but another choice of orbitals often changes a share by 10 to 60% of itself, and typically moves a centre by 0.1 eV, or by 0.3 for an early metal's d and 0.7 for a metal's p."}, "notes": ["Our DFT code projects the states on free atoms' orbitals, made orthogonal by Löwdin's method, and our own script averages over energy, so counts and shares are approximate.", "A shell's centre is the mean energy of the middle 80% of its filled states, over all its element's atoms, and its marks are the means around their 10% and 90% points. Its count includes its share of the bonds, so a formally empty shell has one too.", "In our tests against measurement (in arXiv:1505.05245 and arXiv:2007.11150), r²SCAN put the d states of Zn and Cd 1.6 to 3.2 eV too high.", "Energies are from the Fermi level, and states are counted down to −17 eV. A shell may have gaps between its marks, so its centre is a mean and needn't be a level. Weight in a distant band can pull a mark far out, and the centre too.", "Densities of states are of both spins, and are converged to about 5%, except beside narrow peaks and in dips. Those at the Fermi level are averaged over about 0.1 eV, so beside a steep edge they take in its tail.", "The rest of the states lies in shells that aren't named, such as most elements' outer s, or in no orbital, as between the atoms. Most metals' empty p shells aren't projected on, so their neighbours' counts and shares take in part of that weight.", "The empty d shell of Ca is projected on for the shares, and not for the counts.", "The d shell of Ca is wide enough to take in part of the neighbours' states, so its weight at the Fermi level can be too high.", "These states are calculated without spin–orbit coupling, which would split Hf 5d."], "structure": {"cell": {"a": 3.416, "c": 6.997}, "sites": [["Ca", "1a", 0, 0, 0], ["Hf", "1b", 0, 0, 0.5], ["Zn", "2h", 0.5, 0.5, 0.2896]], "relaxed_in": "r²SCAN", "starting_structure": "a calculated one from the Alexandria database"}, "values": {"filled_shells": {"Hf 5d": {"electrons_per_atom": 3.7, "centre_eV": -2.02, "lower_mark_eV": -5.3, "upper_mark_eV": -0.5}, "Zn 3d": {"electrons_per_atom": 9.9, "centre_eV": -7.39, "lower_mark_eV": -7.6, "upper_mark_eV": -7.2}}, "states_at_the_fermi_level_per_eV_per_atom": 0.38, "mean_states_per_eV_per_atom_in_ranges_from_the_fermi_level": {"−1.5 to 0 eV": 0.6, "−0.3 to 0 eV": 0.35, "0 to 0.3 eV": 0.49, "0 to 1.5 eV": 0.6}, "shares_at_the_fermi_level_percent": {"Hf 5d": 43, "Ca 3d": 26, "Zn 3d": 1, "the rest": 30}, "states_at_the_fermi_level_per_eV_per_atom_of_its_element": {"Ca 3d": 0.39, "Hf 5d": 0.64, "Zn 3d": 0.009}}, "ground_state": {"method": "r²SCAN", "program": "our DFT code", "energy_above_hull_meV_per_atom": 63, "magnetic_order": "none"}, "notes_on_the_results": {"notes": ["Within 1.5 eV of the Fermi level the density of states, per eV and atom and averaged over about 0.1 eV, is highest (0.95) at −0.60 eV. It stays above half of that from −1.93 to −0.43 eV, which reaches beyond those 1.5 eV. Within 1.5 eV of the Fermi level it is lowest (0.33) at +0.75 eV."]}, "run_times": {"this_property": ["Our DFT code, r²SCAN single point with density of states, 2 runs (4 atoms, 500 k-points, 3,610-point k-mesh for the density of states): 30 to 33 s each on 4 vCPUs (Intel Xeon).", "Of these, the runs added for the analysis of the shells (methods run: r²SCAN) used 2.2 vCPU-minutes.", "Of these, the runs added for the analysis of the Fermi level (methods run: r²SCAN) used 2.0 vCPU-minutes.", "A calculation may also rest on runs that weren't added for it."]}}